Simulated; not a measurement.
{"formula": "ZrTi2Pd4P4", "space_group": "Pm", "property": "orbital make-up of the electronic states", "method": {"name": "r²SCAN, with Löwdin's projections of the states", "program": "our DFT code", "known_error": "In our tests on 61 crystals, our DFT code and VASP agreed within 0.05 eV on a centre and 1 point on a share nine times in ten, but another choice of orbitals often changes a share by 10 to 60% of itself, and typically moves a centre by 0.1 eV, or by 0.3 for an early metal's d and 0.7 for a metal's p."}, "notes": ["Our DFT code projects the states on free atoms' orbitals, made orthogonal by Löwdin's method, and our own script averages over energy, so counts and shares are approximate.", "A shell's centre is the mean energy of the middle 80% of its filled states, over all its element's atoms, and its marks are the means around their 10% and 90% points. Its count includes its share of the bonds, so a formally empty shell has one too.", "Energies are from the Fermi level, and states are counted down to −12 eV, or −17 for Zr 4d, Ti 3d and P 3p. A shell may have gaps between its marks, so its centre is a mean and needn't be a level. Weight in a distant band can pull a mark far out, and the centre too.", "Densities of states are of both spins, and are converged to about 5%, except beside narrow peaks and in dips. Those at the Fermi level are averaged over about 0.1 eV, so beside a steep edge they take in its tail.", "The rest of the states lies in shells that aren't named, such as most elements' outer s, or in no orbital, as between the atoms. Most metals' empty p shells aren't projected on, so their neighbours' counts and shares take in part of that weight."], "structure": {"cell": {"a": 6.299, "b": 3.743, "c": 7.376, "beta": 90.88}, "sites": [["Zr", "1a", 0, 0, 0], ["Ti", "1b", 0.0747, 0.5, 0.3684], ["Ti", "1b", 0.5709, 0.5, 0.5079], ["Pd", "1a", 0.3908, 0, 0.2465], ["Pd", "1a", 0.8948, 0, 0.6219], ["Pd", "1b", 0.191, 0.5, 0.7435], ["Pd", "1b", 0.6782, 0.5, 0.116], ["P", "1a", 0.3007, 0, 0.5581], ["P", "1a", 0.7889, 0, 0.3145], ["P", "1b", 0.2823, 0.5, 0.0666], ["P", "1b", 0.7627, 0.5, 0.7993]], "relaxed_in": "r²SCAN", "starting_structure": "a calculated one from the Open Quantum Materials Database"}, "values": {"filled_shells": {"Zr 4d": {"electrons_per_atom": 3.1, "centre_eV": -3.26, "lower_mark_eV": -8.1, "upper_mark_eV": -0.8}, "Ti 3d": {"electrons_per_atom": 2.9, "centre_eV": -2.36, "lower_mark_eV": -6.4, "upper_mark_eV": -0.6}, "Pd 4d": {"electrons_per_atom": 9.2, "centre_eV": -4.08, "lower_mark_eV": -6.2, "upper_mark_eV": -1.8}, "P 3p": {"electrons_per_atom": 3.8, "centre_eV": -4.36, "lower_mark_eV": -6.7, "upper_mark_eV": -1.2}}, "states_at_the_fermi_level_per_eV_per_atom": 0.16, "mean_states_per_eV_per_atom_in_ranges_from_the_fermi_level": {"−1.5 to 0 eV": 0.51, "−0.3 to 0 eV": 0.15, "0 to 0.3 eV": 0.42, "0 to 1.5 eV": 0.65}, "shares_at_the_fermi_level_percent": {"Ti 3d": 49, "Pd 4d": 19, "P 3p": 17, "Zr 4d": 10, "the rest": 5}, "states_at_the_fermi_level_per_eV_per_atom_of_its_element": {"Zr 4d": 0.18, "Ti 3d": 0.42, "Pd 4d": 0.08, "P 3p": 0.073}}, "ground_state": {"method": "r²SCAN", "program": "our DFT code", "energy_above_hull_meV_per_atom": 31, "magnetic_order": "none"}, "notes_on_the_results": {"notes": ["Within 1.5 eV of the Fermi level the density of states, per eV and atom and averaged over about 0.1 eV, is highest (0.93) at the upper end of that range. Within 1.5 eV of the Fermi level it is lowest (0.13) at −0.10 eV."]}, "run_times": {"this_property": ["Our DFT code, r²SCAN single point with density of states (11 atoms, 300 k-points, 1,782-point k-mesh for the density of states): 63 s on 16 vCPUs (AMD EPYC)."]}}